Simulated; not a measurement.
{"formula": "Hf3NiRh2Ga2Al", "space_group": "Amm2", "property": "electric field gradients and quadrupole couplings", "method": {"name": "r²SCAN", "program": "our DFT code", "known_error": "In our tests on 74 crystals, 83 quadrupole couplings of various elements lay typically 10% from the measured ones, and within 25% four times in five, though small ones can be far off."}, "notes": ["The gradients are for atoms at rest. Vzz is the tensor's principal value of largest size. A coupling is the size of eQVzz/h, for the isotope's tabulated quadrupole moment Q (Stone, IAEA, INDC(NDS)-0833, 2021). A site's number counts its element's sites in the structure's order.", "Spin–orbit coupling is left out, which can move the gradients at and beside Hf. In our tests it moved some heavy elements' by next to nothing, and Bi's in Bi₂Se₃ by over half.", "The gradient at Ni is less sure than the known error says. In our repeats of gradients over 0.3 × 10²¹ V/m² that passed our other checks, our DFT code's and VASP's sizes differed by over a quarter at 17 of 48 sites of Ni and 12 of 44 of Ir, against 4% of all others."], "caution": "Some of these results are doubtful; see the notes after them.", "values": {"sites": {"Hf1": {"Vzz_1e21_V_per_m2": 11.3, "asymmetry": 0.1, "isotope": "177Hf", "quadrupole_coupling_size_MHz": 923, "highest_NQR_line_MHz": 198}, "Hf2": {"Vzz_1e21_V_per_m2": 14.0, "asymmetry": 0.12, "isotope": "177Hf", "quadrupole_coupling_size_MHz": 1141, "highest_NQR_line_MHz": 244}, "Ni": {"Vzz_1e21_V_per_m2": 4.04, "asymmetry": 0.25, "isotope": "61Ni", "quadrupole_coupling_size_MHz": 15.8, "highest_NQR_line_MHz": 8.0}, "Rh": {"Vzz_1e21_V_per_m2": 16.7, "asymmetry": 0.18}, "Ga": {"Vzz_1e21_V_per_m2": 4.2, "asymmetry": 0.8, "isotope": "69Ga", "quadrupole_coupling_size_MHz": 17.4, "highest_NQR_line_MHz": 9.56}, "Al": {"Vzz_1e21_V_per_m2": 1.07, "asymmetry": 0.93, "Vzz_axis": "along a", "isotope": "27Al", "quadrupole_coupling_size_MHz": 3.78, "highest_NQR_line_MHz": 1.01}}}, "structure": {"cell": {"a": 3.281, "b": 12.449, "c": 7.132}, "sites": [["Hf", "2a", 0, 0, 0], ["Hf", "4d", 0, 0.1994, 0.4104], ["Ni", "2a", 0, 0, 0.6086], ["Rh", "4e", 0.5, 0.1647, 0.1104], ["Ga", "4e", 0.5, 0.1296, 0.7344], ["Al", "2b", 0.5, 0, 0.354]], "relaxed_in": "r²SCAN", "starting_structure": "a calculated one from the Open Quantum Materials Database"}, "ground_state": {"method": "r²SCAN", "program": "our DFT code", "energy_above_hull_meV_per_atom": 22, "magnetic_order": "none"}, "notes_on_the_results": {"notes": ["By Löwdin's projections, Al's p orbital along the axis of Vzz holds 0.78 electrons, and the two across it 0.85 each on average. These counts move charge from anions to cations, so they compare only between sites with like neighbours, and to about 0.03 electron. In our tests an imbalance of under 0.2 electron followed the gradient poorly.", "At Hf1, Hf2, Ni, Rh and Ga, a coarser mesh of k-points may change the gradient by up to a quarter, or by 0.04 × 10²¹ V/m² where it is small.", "Where the asymmetry is near 1, Vzz's sign and axis say little."]}, "run_times": {"this_property": ["Our DFT code, r²SCAN single point with electric field gradients, 2 runs (9 atoms): 29 s (1,344 k-points) and 58 s (2,688 k-points) on 16 vCPUs (AMD EPYC).", "Our DFT code, r²SCAN single point (9 atoms, 600 k-points): 79 s on 4 vCPUs (AMD EPYC).", "Together these used 28 vCPU-minutes."]}}